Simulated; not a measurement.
{"formula": "CaAg3", "space_group": "R-3m", "property": "Bader charges", "method": {"name": "r²SCAN, with Bader's analysis of the density", "program": "our DFT code", "known_error": "In our tests on over 100 crystals, our DFT code's and VASP's mean charges of an element differed by 0.01 e in the median, and by about 0.3 e at most, in perchlorates, where our DFT code's match a calculation with all the electrons."}, "notes": ["Sites are numbered by element in the order of the structure's list, and are given only where an element's atoms differ by 0.05 e or more.", "A Bader charge is not an oxidation state: in a salt it's usually smaller, and in an alloy it also counts how the atoms share the space.", "Our own script averages the atoms' charges, and gives any maximum of the density on a bond between two like atoms of a non-metal or metalloid to those atoms.", "Electrons between the atoms, as in an electride, count as an atom's unless the density has a maximum there."], "caution": "The crystal's structure or ground state is in some doubt; see the notes after the results.", "values": {"mean_charges_e": {"Ca": 1.4, "Ag": -0.47}, "charges_of_unlike_sites_e": {"Ca1": 1.45, "Ca2": 1.37, "Ag1": -0.62, "Ag2": -0.34, "Ag3": -0.48}, "mean_basin_volumes_Å3": {"Ca": 15.4, "Ag": 23.2}}, "structure": {"cell": {"a": 5.651, "c": 27.709}, "sites": [["Ca", "3a", 0, 0, 0], ["Ca", "6c", 0, 0, 0.1409], ["Ag", "3b", 0, 0, 0.5], ["Ag", "6c", 0, 0, 0.3332], ["Ag", "18h", 0.1654, 0.8346, 0.2496]], "relaxed_in": "r²SCAN", "starting_structure": "a calculated one from the Alexandria database"}, "ground_state": {"method": "r²SCAN", "program": "our DFT code", "energy_above_hull_meV_per_atom": 15, "magnetic_order": "none"}, "notes_on_the_results": {"notes": ["The remaining notes are on the crystal's structure and ground state.", "Learned potentials relaxed some other structures of this formula and put them higher, and DFT didn't calculate them, so one may still be lower."]}, "run_times": {"this_property": ["Our DFT code, r²SCAN single point with Bader charges (12 atoms, 392 k-points): 53 s on 4 vCPUs (Intel Xeon)."]}}